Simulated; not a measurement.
{"formula": "CsKHgF6", "space_group": "P3m1", "property": "electric field gradients and quadrupole couplings", "method": {"name": "r²SCAN", "program": "dft", "known_error": "These runs use the DFT code's usual PAW data, as the ground state did."}, "notes": ["The gradients are for atoms at rest. Vzz is the tensor's principal value of largest size. A coupling is the size of eQVzz/h, for the isotope's tabulated quadrupole moment Q (Stone, IAEA, INDC(NDS)-0833, 2021). A site's number counts its element's sites in the structure's order.", "Spin–orbit coupling is left out, which can move the gradients at and beside Hg. In our tests it moved some heavy elements' by next to nothing, and Bi's in Bi₂Se₃ by over half.", "We haven't compared a gradient at Hg with measurement, so the known error doesn't cover it.", "The gradients are those of the magnetic state, whose order, uneven filling of the orbitals or slight distortion can give a site a gradient or an asymmetry that the structure's symmetry forbids. Where it makes a site's atoms differ, the largest is given. An NQR line leaves out the hyperfine field of that order, which would split it.", "The remaining notes are on the crystal's structure and ground state.", "The gap of a halide in r²SCAN is typically 25 to 35% too narrow, by our tests.", "r²SCAN can choose the wrong magnetic order, or give one to a crystal that really has none."], "structure": {"cell": {"a": 6.184, "c": 4.84}, "sites": [["Cs", "1a", 0, 0, 0], ["K", "1b", "1/3", "2/3", 0.4458], ["Hg", "1c", "2/3", "1/3", 0.7151], ["F", "3d", 0.4982, 0.5018, 0.9318], ["F", "3d", 0.8288, 0.1712, 0.4798]], "relaxed_in": "r²SCAN", "starting_structure": "a calculated one from the Alexandria database"}, "values": {"sites": {"Cs": {"Vzz_1e21_V_per_m2": 0.48, "asymmetry": 0.06, "isotope": "133Cs", "quadrupole_coupling_size_MHz": 0.04, "highest_NQR_line_MHz": 0.009}, "K": {"Vzz_1e21_V_per_m2": -0.53, "asymmetry": 0.02, "isotope": "39K", "quadrupole_coupling_size_MHz": 0.775, "highest_NQR_line_MHz": 0.387}, "Hg": {"Vzz_1e21_V_per_m2": 5.16, "asymmetry": 0.02, "Vzz_axis": "along c", "isotope": "201Hg", "quadrupole_coupling_size_MHz": 48.3, "highest_NQR_line_MHz": 24.2}, "F1": {"Vzz_1e21_V_per_m2": 20.8, "asymmetry": 0.01}, "F2": {"Vzz_1e21_V_per_m2": 20.8, "asymmetry": 0.08}}}, "ground_state": {"method": "r²SCAN", "program": "dft", "energy_above_hull_meV_per_atom": 14, "magnetic_order": "antiferromagnetic"}, "notes_on_the_results": {"notes": ["The remaining notes are on the crystal's structure and ground state.", "The crystal's relaxation began in space group P3 with 9 atoms in the primitive cell, and ended within 0.03 Å of the higher symmetry of space group P3m1."]}, "run_times": {"this_property": ["r²SCAN single point with electric field gradients (18 atoms, 144 k-points, spin-polarised): 2.2 min on 4 vCPUs (Intel Xeon)."]}}